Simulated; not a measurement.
{"formula": "Cd4PoSe3", "space_group": "Pmm2", "property": "effective masses", "method": {"name": "r²SCAN+rVV10 without spin–orbit coupling or phonons, as the bare bands' conductivity masses, averaged over each edge's carriers at 300 K", "program": "The DFT code and BoltzTraP2 26.3.1"}, "notes": ["A carrier's mass is the harmonic mean over directions.", "The distance to the next band is the least at one k-point, among the states within 0.1 eV of the edge.", "Spin–orbit coupling on its heavy atoms can change the masses markedly.", "Coordinates of k are in the reciprocal axes of the conventional cell.", "The remaining notes are on the crystal's structure and ground state.", "Nearly all the compounds of Po from which the hull is built are copies of like elements' compounds, so a missing competing phase is likelier than usual.", "Without spin–orbit coupling, the gap in r²SCAN+rVV10 of a compound of Pb, Bi or Po can be far wider than the real one, as it is in PbTe and Bi₂Te₃.", "With spin–orbit coupling a gap in r²SCAN+rVV10 is usually too narrow, so it needn't be nearer the real one than the gap without."], "caution": "Some of these results are doubtful; see the notes after them.", "structure": {"cell": {"a": 4.418, "b": 8.854, "c": 6.231}, "sites": [["Cd", "1a", 0, 0, 0], ["Cd", "1b", 0, 0.5, 0.0537], ["Cd", "2h", 0.5, 0.2671, 0.5541], ["Po", "1c", 0.5, 0, 0.2926], ["Se", "1d", 0.5, 0.5, 0.2895], ["Se", "2g", 0, 0.2619, 0.7917]], "relaxed_in": "r²SCAN+rVV10", "starting_structure": "a guess, made by putting other elements into another crystal's structure, with its cell estimated from like compounds, by learned potentials and a fit to DFT's volumes"}, "values": {"electron_mass_mₑ": 0.063, "electron_masses_by_direction_mₑ": {"along a": 0.048, "along b": 0.071, "along c": 0.075}, "electron_density_of_states_mass_mₑ": 0.057, "effective_density_of_conduction_states_at_300_K_per_cm3": 3.4e+17, "conduction_bottom_at": "Γ", "distance_to_the_next_conduction_band_eV": 2.24, "hole_mass_mₑ": 0.39, "hole_masses_by_direction_mₑ": {"along a": 0.14, "along c": 1.5, "along b": 30}, "hole_density_of_states_mass_mₑ": 1.5, "effective_density_of_valence_states_at_300_K_per_cm3": 4.6e+19, "valence_top_at": "zone-boundary point k = (0, 0.5, 0)", "distance_to_the_next_valence_band_eV": 0.33}, "ground_state": {"method": "r²SCAN+rVV10", "program": "dft", "energy_above_hull_meV_per_atom": 17, "magnetic_order": "none"}, "notes_on_the_results": {"notes": ["The valence band comes within 0.02 eV of its top at Γ too.", "Spin–orbit coupling may invert these bands, which would make these masses false."], "on_the_method": {"known_error": "Spin–orbit coupling takes much of this crystal's gap, so these masses can be far off, which our tests don't cover."}}, "run_times": {"this_property": ["r²SCAN+rVV10 single point with band energies (8 atoms, 96 k-points, bands at 48 k-points): 1.8 min on 4 vCPUs (Intel Xeon).", "r²SCAN+rVV10 single point with band energies, 5 runs (8 atoms, 96 k-points): from 30 s (bands at 249 k-points) to 55 s (bands at 320 k-points) on 16 vCPUs, summing to 3.6 min.", "BoltzTraP2, band interpolation and Boltzmann transport (8 atoms, 4 bands, 638 irreducible k-points): 23 s on 4 vCPUs (AMD EPYC).", "Together these used 67 vCPU-minutes."]}}